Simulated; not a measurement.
{"formula": "RaB2H6", "space_group": "R3m", "property": "spin–orbit splittings at the band edges", "method": {"name": "r²SCAN with spin–orbit coupling", "program": "dft", "known_error": "In our tests on 11 semiconductors with no atom heavier than tellurium, r²SCAN's split-off energies were typically 5% under the measured ones (in Carrier and Wei, arXiv:cond-mat/0403409), while its gaps are usually too narrow, and its spin splittings have had only one test against measurement (Sakano et al., arXiv:1205.3005)."}, "notes": ["The bands, and so the gap, were made self-consistent with spin–orbit coupling, with no atom moved.", "Coordinates of k are in the reciprocal axes of the conventional cell.", "The remaining notes are on the crystal's structure and ground state.", "Nearly all the compounds of Ra from which the hull is built are copies of like elements' compounds, so a missing competing phase is likelier than usual.", "The gap in r²SCAN+rVV10 is typically 20 to 30% too narrow, by our tests."], "values": {"r²SCAN_gap_without_the_coupling_eV": 4.1, "r²SCAN_gap_with_the_coupling_eV": 4.05, "valence_top_at": "near k = (0.01, 0.01, 1.5)", "conduction_bottom_at": "near k = (0.32, 0.36, 0.5)", "valence_spin_splitting_meV": 0, "valence_spin_splitting_coefficient_α_eV_Å": "under 0.05", "conduction_spin_splitting_meV": 130}, "structure": {"cell": {"a": 5.067, "c": 14.058}, "sites": [["Ra", "3a", 0, 0, 0], ["B", "3a", 0, 0, 0.2583], ["B", "3a", 0, 0, 0.3859], ["H", "9b", 0.129, 0.871, 0.4214], ["H", "9b", 0.1296, 0.8704, 0.2245]], "relaxed_in": "r²SCAN+rVV10", "starting_structure": "a guess, made by putting other elements into another crystal's structure, with its cell estimated from like compounds, by learned potentials and a fit to DFT's volumes"}, "ground_state": {"method": "r²SCAN+rVV10", "program": "dft", "energy_above_hull_meV_per_atom": 32, "magnetic_order": "none"}, "notes_on_the_results": {"notes": ["Without the coupling, neither edge is a threefold level that lies clear of the other bands, so no split-off energy is given.", "Spins at the valence edge: the band's two branches lie within 1 meV of each other. Near the zone-boundary point k = (0, 0, 1.5) they have no splitting that is linear in k, or one with a coefficient under 0.05 eV Å. The fit gives about 0.012, which is too small to be resolved here.", "Spins at the conduction edge: the band's two branches lie 132 meV apart. The edge is a valley away from the k-points at which time reversal makes them meet, so it has no linear coefficient. Of such points the band comes nearest to the edge at the zone-boundary point k = (0, 0, 1.5), 200 meV higher, near which its branches part by 2αk, with α of 0.08 eV Å across [0 0 1] and next to nothing along it."]}, "run_times": {"this_property": ["r²SCAN single point, 2 runs (9 atoms): 7 s (108 k-points) and 10 s (432 k-points) on 4 vCPUs (Intel Xeon).", "r²SCAN single point with band energies, 3 runs (9 atoms, 108 k-points): from 9 s (bands at 36 k-points) to 13 s (bands at 67 k-points) on 4 vCPUs (Intel Xeon), summing to 32 s.", "r²SCAN+SOC single point with band energies (9 atoms, 108 k-points, with a search for the band edges over many further k-points): 23 s on 16 vCPUs (Intel Xeon).", "Together these used 9.4 vCPU-minutes."]}}